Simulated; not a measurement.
{"series": "added HX (10.9 per nm², or 14/9 for each (1×1) cell of the unreconstructed face), on a rearranged form of bare anatase TiO₂(001)", "what_changes": "the halogen X", "about": "These values are gathered from the members' own records, and the series may have further members that aren't given here. A pair of members is compared in the methods that have both. The methods disagree on it if two put it in opposite orders, each by more than any stated margin, and it's otherwise too close to tell if one is within that margin. Signs are counted likewise. A percentage is null where the mean size is within the margin. Agreement between methods doesn't show that they're right.", "quantities": [{"quantity": "the mean energy of HX(g) → HX(surface, split or whole), in eV", "methods_and_checks": ["r²SCAN+rVV10, on the lowest structures that a search on learned potentials and DFT's relaxations found. A mean or a change counts from the starting surface. RPBE, rev-vdW-DF2 and HSE06 are single points on the r²SCAN+rVV10 structures and lattice, and of those only rev-vdW-DF2 has dispersion. The cell keeps the untreated lattice, so a modified layer can be strained. Energies have no zero-point, thermal or spin–orbit terms, and none is a barrier. These values haven't been checked against measurements. The starting surface is a rearranged form, which a search with nothing added found below the surface as it was first made."], "members": [{"member": "F", "note": "Back bonds broken in the cell: 12. Added atoms that lie beneath a neighbour, other than H on N, O or a halogen: 0. Atoms other than H, N, O, S and halogens that lie over 1.2 Å from the starting places that they best match: 2 Ti (up to 2.6 Å). Still whole: 0 of the 14 HF. New bonds among the surface's own atoms: 6 Ti–O. These changes count from the rearranged start. Of the back bonds of the surface as it was first made it breaks fewer (11), so some may only undo that rearrangement. Formed, and still on the surface: 4 H₂O (1 bonded to an atom of the surface) and 2 H₃O⁺.", "r²SCAN+rVV10": -1.48, "RPBE": -0.83, "rev-vdW-DF2": -1.28, "HSE06": -1.22}, {"member": "Cl", "note": "Back bonds broken in the cell: 6. Added atoms that lie beneath a neighbour, other than H on N, O or a halogen: 1. Atoms other than H, N, O, S and halogens that lie over 1.2 Å from the starting places that they best match: 2 Ti (up to 6.3 Å; 2 lifted by over 1.5 Å, and at most 4.6). Still whole: 2 of the 14 HCl. New bonds among the surface's own atoms: 2 Ti–O. Formed, and still on the surface: 4 H₂O (4 bonded to an atom of the surface).", "r²SCAN+rVV10": -0.95, "RPBE": -0.33, "rev-vdW-DF2": -0.8, "HSE06": -0.68}, {"member": "Br", "note": "Back bonds broken in the cell: 9. Added atoms that lie beneath a neighbour, other than H on N, O or a halogen: 3. Atoms other than H, N, O, S and halogens that lie over 1.2 Å from the starting places that they best match: 2 Ti (up to 6.2 Å; 2 lifted by over 1.5 Å, and at most 4.3). Still whole: 0 of the 14 HBr. Formed, and still on the surface: 4 H₂O (2 bonded to an atom of the surface) and 1 H₃O⁺.", "r²SCAN+rVV10": -0.95, "RPBE": -0.35, "rev-vdW-DF2": -0.81, "HSE06": -0.68}], "agreement": {"margin": 0.03, "all methods": {"on_each_member's_sign": {"agree": 3, "disagree": 0}, "on_each_pair's_order": {"agree": 2, "disagree": 0, "too_close_to_tell": 1}}, "RPBE against r²SCAN+rVV10": {"on_each_member's_sign": {"agree": 3, "disagree": 0}, "on_each_pair's_order": {"agree": 2, "disagree": 0, "too_close_to_tell": 1}, "mean_difference": 0.623, "mean_absolute_difference_as_percent_of_the_mean_size": 55.3, "mean_absolute_difference_in_changes_between_members_as_percent_of_their_mean_size": 9.4}, "rev-vdW-DF2 against r²SCAN+rVV10": {"on_each_member's_sign": {"agree": 3, "disagree": 0}, "on_each_pair's_order": {"agree": 2, "disagree": 0, "too_close_to_tell": 1}, "mean_difference": 0.163, "mean_absolute_difference_as_percent_of_the_mean_size": 14.5, "mean_absolute_difference_in_changes_between_members_as_percent_of_their_mean_size": 11.3}, "HSE06 against r²SCAN+rVV10": {"on_each_member's_sign": {"agree": 3, "disagree": 0}, "on_each_pair's_order": {"agree": 2, "disagree": 0, "too_close_to_tell": 1}, "mean_difference": 0.267, "mean_absolute_difference_as_percent_of_the_mean_size": 23.7, "mean_absolute_difference_in_changes_between_members_as_percent_of_their_mean_size": 1.9}}}, {"quantity": "the rise of the vacuum level over the slab's inside, in eV", "methods_and_checks": ["r²SCAN+rVV10, on the lowest structures that a search on learned potentials and DFT's relaxations found. A mean or a change counts from the starting surface. RPBE, rev-vdW-DF2 and HSE06 are single points on the r²SCAN+rVV10 structures and lattice, and of those only rev-vdW-DF2 has dispersion. The cell keeps the untreated lattice, so a modified layer can be strained. Energies have no zero-point, thermal or spin–orbit terms, and none is a barrier. These values haven't been checked against measurements. The starting surface is a rearranged form, which a search with nothing added found below the surface as it was first made. A rebuilt layer's shift of levels depends on the structure that its search ended in, which all the methods share. In 76 such layers a second search moved it by a mean 22% (0.24 eV) in r²SCAN+rVV10, and by up to 2 eV, with a change of sign. It moved 78 plain overlayers' shifts by a mean 4%, and seven of those by 0.05 to 0.5 eV."], "members": [{"member": "F", "r²SCAN+rVV10": 0.35, "RPBE": 0.34, "rev-vdW-DF2": 0.32, "HSE06": 0.41}, {"member": "Cl", "r²SCAN+rVV10": 1.61, "RPBE": 1.61, "rev-vdW-DF2": 1.48, "HSE06": 1.67}, {"member": "Br", "r²SCAN+rVV10": 0.9, "RPBE": 0.88, "rev-vdW-DF2": 0.74, "HSE06": 0.95}], "agreement": {"margin": 0.03, "all methods": {"on_each_member's_sign": {"agree": 3, "disagree": 0}, "on_each_pair's_order": {"agree": 3, "disagree": 0}}, "RPBE against r²SCAN+rVV10": {"on_each_member's_sign": {"agree": 3, "disagree": 0}, "on_each_pair's_order": {"agree": 3, "disagree": 0}, "mean_difference": -0.01, "mean_absolute_difference_as_percent_of_the_mean_size": 1.0, "mean_absolute_difference_in_changes_between_members_as_percent_of_their_mean_size": 1.6}, "rev-vdW-DF2 against r²SCAN+rVV10": {"on_each_member's_sign": {"agree": 3, "disagree": 0}, "on_each_pair's_order": {"agree": 3, "disagree": 0}, "mean_difference": -0.107, "mean_absolute_difference_as_percent_of_the_mean_size": 11.2, "mean_absolute_difference_in_changes_between_members_as_percent_of_their_mean_size": 10.3}, "HSE06 against r²SCAN+rVV10": {"on_each_member's_sign": {"agree": 3, "disagree": 0}, "on_each_pair's_order": {"agree": 3, "disagree": 0}, "mean_difference": 0.0567, "mean_absolute_difference_as_percent_of_the_mean_size": 5.9, "mean_absolute_difference_in_changes_between_members_as_percent_of_their_mean_size": 0.8}}}, {"quantity": "the energy to take off TiX₄(g), in eV", "methods_and_checks": ["r²SCAN+rVV10. Each value is one local removal from the lowest structure that a search found, with ligands from within 5 Å. What stays behind was only relaxed, so a value is an upper bound, and can jump by several eV between members with the atom that was within reach and how well its hole heals. All the methods share those structures, so their agreement doesn't make such a jump a trend in etching. None has been checked against a measurement. RPBE, rev-vdW-DF2 and HSE06 are single points on the r²SCAN+rVV10 structures and lattice, and of those only rev-vdW-DF2 has dispersion. The cell keeps the untreated lattice, so a modified layer can be strained. Energies have no zero-point, thermal or spin–orbit terms, and none is a barrier."], "members": [{"member": "F", "note": "Bonds cut: 3 Ti–O and 3 Ti–F. It had 3 of its 4 ligands, and took 1 from other atoms.", "r²SCAN+rVV10": 3.12, "RPBE": 1.18, "rev-vdW-DF2": 2.49, "HSE06": 2.34}, {"member": "Cl", "note": "Bonds cut: 1 Ti–O and 1 Ti–Cl. It had 4 of its 4 ligands already.", "r²SCAN+rVV10": 0.88, "RPBE": -0.44, "rev-vdW-DF2": 0.65, "HSE06": 0.16}, {"member": "Br", "note": "Bonds cut: 1 Ti–O. It had 4 of its 4 ligands already.", "r²SCAN+rVV10": 0.68, "RPBE": -0.85, "rev-vdW-DF2": 0.51, "HSE06": -0.31}], "agreement": {"margin": 0.03, "all methods": {"on_each_member's_sign": {"agree": 1, "disagree": 2}, "on_each_pair's_order": {"agree": 3, "disagree": 0}}, "RPBE against r²SCAN+rVV10": {"on_each_member's_sign": {"agree": 1, "disagree": 2}, "on_each_pair's_order": {"agree": 3, "disagree": 0}, "mean_difference": -1.6, "mean_absolute_difference_as_percent_of_the_mean_size": 102.4, "mean_absolute_difference_in_changes_between_members_as_percent_of_their_mean_size": 25.4}, "rev-vdW-DF2 against r²SCAN+rVV10": {"on_each_member's_sign": {"agree": 3, "disagree": 0}, "on_each_pair's_order": {"agree": 3, "disagree": 0}, "mean_difference": -0.343, "mean_absolute_difference_as_percent_of_the_mean_size": 22.0, "mean_absolute_difference_in_changes_between_members_as_percent_of_their_mean_size": 18.9}, "HSE06 against r²SCAN+rVV10": {"on_each_member's_sign": {"agree": 2, "disagree": 1}, "on_each_pair's_order": {"agree": 3, "disagree": 0}, "mean_difference": -0.83, "mean_absolute_difference_as_percent_of_the_mean_size": 53.2, "mean_absolute_difference_in_changes_between_members_as_percent_of_their_mean_size": 11.1}}}, {"quantity": "the energy to take off H₂O(g), in eV", "methods_and_checks": ["r²SCAN+rVV10. Each value is one local removal from the lowest structure that a search found, with ligands from within 5 Å. What stays behind was only relaxed, so a value is an upper bound, and can jump by several eV between members with the atom that was within reach and how well its hole heals. All the methods share those structures, so their agreement doesn't make such a jump a trend in etching. None has been checked against a measurement. RPBE, rev-vdW-DF2 and HSE06 are single points on the r²SCAN+rVV10 structures and lattice, and of those only rev-vdW-DF2 has dispersion. The cell keeps the untreated lattice, so a modified layer can be strained. Energies have no zero-point, thermal or spin–orbit terms, and none is a barrier."], "members": [{"member": "F", "note": "Bonds cut: 1 O–H. It had 2 of its 2 ligands already.", "r²SCAN+rVV10": 0.91, "RPBE": 0.64, "rev-vdW-DF2": 0.87, "HSE06": 0.83}, {"member": "Cl", "note": "Bonds cut: 1 Ti–O. It had 2 of its 2 ligands already.", "r²SCAN+rVV10": 0.9, "RPBE": 0.16, "rev-vdW-DF2": 0.73, "HSE06": 0.56}, {"member": "Br", "note": "Bonds cut: 1 O–H. It had 2 of its 2 ligands already.", "r²SCAN+rVV10": 0.92, "RPBE": 0.69, "rev-vdW-DF2": 0.89, "HSE06": 0.86}], "agreement": {"margin": 0.03, "all methods": {"on_each_member's_sign": {"agree": 3, "disagree": 0}, "on_each_pair's_order": {"agree": 0, "disagree": 0, "too_close_to_tell": 3}}, "RPBE against r²SCAN+rVV10": {"on_each_member's_sign": {"agree": 3, "disagree": 0}, "on_each_pair's_order": {"agree": 0, "disagree": 0, "too_close_to_tell": 3}, "mean_difference": -0.413, "mean_absolute_difference_as_percent_of_the_mean_size": 45.4, "mean_absolute_difference_in_changes_between_members_as_percent_of_their_mean_size": null}, "rev-vdW-DF2 against r²SCAN+rVV10": {"on_each_member's_sign": {"agree": 3, "disagree": 0}, "on_each_pair's_order": {"agree": 0, "disagree": 0, "too_close_to_tell": 3}, "mean_difference": -0.08, "mean_absolute_difference_as_percent_of_the_mean_size": 8.8, "mean_absolute_difference_in_changes_between_members_as_percent_of_their_mean_size": null}, "HSE06 against r²SCAN+rVV10": {"on_each_member's_sign": {"agree": 3, "disagree": 0}, "on_each_pair's_order": {"agree": 0, "disagree": 0, "too_close_to_tell": 3}, "mean_difference": -0.16, "mean_absolute_difference_as_percent_of_the_mean_size": 17.6, "mean_absolute_difference_in_changes_between_members_as_percent_of_their_mean_size": null}}}]}